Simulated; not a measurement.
{"formula": "Sc2CBr2", "space_group": "P-3m1", "property": "spin–orbit splittings at the band edges", "method": {"name": "r²SCAN with spin–orbit coupling", "program": "dft", "known_error": "In our tests on 11 semiconductors with no atom heavier than tellurium, r²SCAN's split-off energies were typically 5% under the measured ones (in Carrier and Wei, arXiv:cond-mat/0403409), while its gaps are usually too narrow, and its spin splittings have had only one test against measurement (Sakano et al., arXiv:1205.3005)."}, "notes": ["The bands, and so the gap, were made self-consistent with spin–orbit coupling, with no atom moved.", "The crystal has an inversion, which with time reversal keeps every level twofold, so no band's spins are split."], "caution": "The crystal's structure or ground state is in some doubt; see the notes after the results.", "structure": {"cell": {"a": 3.504, "c": 9.359}, "sites": [["Sc", "2d", "1/3", "2/3", 0.1294], ["C", "1a", 0, 0, 0], ["Br", "2d", "1/3", "2/3", 0.6756]], "relaxed_in": "r²SCAN+rVV10", "starting_structure": "a calculated one from the Open Quantum Materials Database"}, "values": {"r²SCAN_gap_without_the_coupling_eV": 0.98, "r²SCAN_gap_with_the_coupling_eV": 0.91, "valence_top_at": "Γ", "conduction_bottom_at": "M", "valence_spin_splitting_meV": 0, "valence_spin_splitting_coefficient_α_eV_Å": 0, "conduction_spin_splitting_meV": 0, "conduction_spin_splitting_coefficient_α_eV_Å": 0}, "ground_state": {"method": "r²SCAN+rVV10", "program": "dft", "energy_above_hull_meV_per_atom": 0, "magnetic_order": "none"}, "notes_on_the_results": {"notes": ["Without the coupling, neither edge is a threefold level that lies clear of the other bands, so no split-off energy is given.", "The remaining notes are on the crystal's structure and ground state.", "At its size, the gap in r²SCAN+rVV10 is typically 20 to 40% too narrow, by our tests, and can be under half the real one."]}, "run_times": {"this_property": ["r²SCAN single point, 2 runs (5 atoms): 3 s (144 k-points) and 4 s (432 k-points) on 4 vCPUs (Intel Xeon).", "r²SCAN single point with band energies, 3 runs (5 atoms, 243 k-points): from 4 s (bands at 22 k-points) to 7 s (bands at 20 k-points) on 4 vCPUs (Intel Xeon), summing to 18 s.", "r²SCAN+SOC single point with band energies (5 atoms, 144 k-points, with a search for the band edges over many further k-points): 14 s on 16 vCPUs (Intel Xeon).", "Together these used 5.4 vCPU-minutes."]}}